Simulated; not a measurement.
{"formula": "La8GaBi5", "space_group": "I-4", "property": "Bader charges", "method": {"name": "r²SCAN+rVV10, with Bader's analysis of the density", "program": "our DFT code", "known_error": "In our tests on over 100 crystals, our DFT code's and VASP's mean charges of an element differed by 0.01 e in the median, and by about 0.3 e at most, in perchlorates, where our DFT code's match a calculation with all the electrons."}, "notes": ["A Bader charge is not an oxidation state: in a salt it's usually smaller, and in an alloy it also counts how the atoms share the space.", "Our own script averages the atoms' charges, and gives any maximum of the density on a bond between two like atoms of a non-metal or metalloid to those atoms.", "Electrons between the atoms, as in an electride, count as an atom's unless the density has a maximum there.", "The values leave out spin–orbit coupling."], "caution": "The crystal's structure or ground state is in some doubt; see the notes after the results.", "structure": {"cell": {"a": 9.748, "c": 9.875}, "sites": [["La", "8g", 0.0699, 0.1773, 0.2974], ["La", "8g", 0.0708, 0.3052, 0.9483], ["Ga", "2a", 0, 0, 0], ["Bi", "2c", 0, 0.5, 0.25], ["Bi", "8g", 0.1193, 0.2518, 0.6221]], "relaxed_in": "r²SCAN+rVV10", "starting_structure": "a calculated one from the Alexandria database"}, "values": {"mean_charges_e": {"La": 1.28, "Ga": -1.91, "Bi": -1.66}, "mean_basin_volumes_Å3": {"La": 26.6, "Ga": 36.9, "Bi": 43.9}}, "ground_state": {"method": "r²SCAN+rVV10", "program": "our DFT code", "energy_above_hull_meV_per_atom": 19, "magnetic_order": "ferromagnetic"}, "notes_on_the_results": {"notes": ["The remaining notes are on the crystal's structure and ground state.", "DFT often gives a metal weak moments that the real one lacks, so this one's may not be real."]}, "run_times": {"this_property": ["Our DFT code, r²SCAN+rVV10 single point with Bader charges (14 atoms, 192 k-points, spin-polarised): 2.4 min on 16 vCPUs (AMD EPYC)."]}}